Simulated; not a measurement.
{"material": "amorphous SiO₂/largely crystalline HfO₂ with an oxide layer of 50% Be and 50% Ga", "family": "dipole layers between amorphous silica and largely crystalline hafnia", "design": {"dopant": "Be", "codopant": "Ga", "share": 50}, "added_cations_1e14_per_cm2": {"Be": 3.63, "Ga": 3.63}, "method": "Learned potentials made this structure. NEP89 quenched the two films, and PET-MAD relaxed them, and then, with every mass set to 25 u, melted the middle of the stack at 5000 K, held it at 3200 K for 4.5 ps, cooled it to 1400 K in 9 ps and then to 100 K, and relaxed it. r²SCAN at 500 eV (PAW, Γ point, dipole correction) then relaxed it for up to 12 steps, towards 0.12 eV/Å. Atoms tagged 0 stayed where the potentials put them, and those tagged 2 moved as one body. The undoped stacks' and crystalline oxides' values were calculated beforehand in the DFT code, with the same PAW files. A threshold shift is the vacuum step of a blank, which is the same stack with a layer of HfO₂, less this stack's.", "check_against_measurements": "This method missed its check: for six elements, differences between mean shifts were 0.32 V off, where 0.25 was allowed and predicting no change gives 0.44. That supports a large change's direction, and not its size. The other quantities are unchecked. No measured shift was compared for Be. No measured shift was compared for Ga.", "limits": "There is no silicon channel, gate metal or fixed charge, and the layer was put at the interface by hand. The potentials have no explicit long-range electrostatics. PET-MAD's energies favour large dipoles more than r²SCAN's do, so it probably exaggerates differences between layers. The slab's free faces can set its gap. The melt's height is fixed by an assumed volume for each oxide, which the added thickness mostly repeats.", "note": "This is one small glass. Its step scatters from glass to glass by 0.6 to 1.2 V, depending on the layer, so only the mean of many is a prediction. A state's shares are as the DFT code divides it among the atoms, and another division would give other shares.", "zero_of_the_shifts": "The blank only adds HfO₂ to HfO₂, which should shift nothing, yet its vacuum step lies 0.26 ± 0.05 V from that of the stack with no layer, for an unknown cause. So the zero of these shifts is unsure by about that much, and those from the blank were mostly more negative than the measured ones.", "threshold_shift_of_all_cells_V": {"mean": 0.03, "standard_error": 0.076, "cells": 126, "mean_from_the_stack_with_no_layer": 0.293}, "r2SCAN": {"vacuum_step_hafnia_less_silica_eV": -2.126, "slab_gap_eV": 3.576, "highest_filled_state_shares": {"O": 0.94, "Si": 0.03, "Hf": 0.0, "Ga": 0.0, "Be": 0.02}, "lowest_empty_state_shares": {"O": 0.46, "Si": 0.01, "Hf": 0.27, "Ga": 0.25, "Be": 0.01}, "threshold_shift_V": 0.737, "largest_force_left_eV_per_angstrom": 0.096, "dopants": {"Be": {"effective_coordination_number": 2.92, "oxygen_bond_angstrom": 1.538, "share_of_its_oxygens_on_Si": 0.67, "share_of_its_oxygens_on_Hf": 0.25}, "Ga": {"effective_coordination_number": 4.57, "oxygen_bond_angstrom": 1.934, "share_of_its_oxygens_on_Si": 0.24, "share_of_its_oxygens_on_Hf": 0.76}}, "Si_O_Si_bridges": 43, "oxygens_on_one_Si": 10, "O_O_bonds": 0}, "structure_from_the_learned_potentials": {"cell_angstrom": [10.5, 10.5, 28.0], "elements": "O O O Si O O Si Si O O O O O O Si O O Si Si O O O Si O O Si Si Si Si O O O Si Si O O O O O O O O O Si O Si O O O O O O Si Si Si O Si O Si O Si O O Si O Si Si O O O O O O O Hf O O O Hf O O O Hf O O O O Hf Hf Hf O Hf Hf Hf O Hf Hf O Hf O Hf Hf O O O Hf Hf O O O O O Hf O O O Hf O O O Hf Hf O Hf O Hf Hf O O O O O O O O O Hf O O O O O O O O O Ga Ga O Be Be O O O Ga O Ga Be O O Be O", "tags": "001010111011001110000110000011110101011110001100110011000111111100001100212122211211121222112121112111212212211112122212222121111112221122221212111111111111111111", "positions_angstrom": [[1.993, 1.491, 8.83], [4.124, 2.274, 7.433], [0.836, 10.405, 11.471], [9.264, 4.665, 5.909], [8.991, 9.262, 10.241], [5.684, 2.677, 5.402], [4.482, 10.008, 9.482], [4.026, 4.118, 11.045], [7.672, 0.798, 10.218], [8.797, 4.752, 7.464], [6.613, 8.699, 12.834], [0.977, 5.871, 9.869], [2.145, 7.383, 7.893], [10.11, 0.345, 8.586], [6.815, 5.426, 10.639], [9.897, 8.527, 12.492], [3.595, 3.598, 9.583], [0.971, 0.713, 7.823], [4.201, 2.12, 5.827], [4.209, 0.537, 5.465], [8.827, 8.846, 5.918], [4.182, 2.844, 12.03], [8.621, 10.431, 9.205], [0.707, 1.694, 6.54], [6.186, 9.282, 5.898], [2.077, 8.446, 6.661], [9.853, 7.606, 6.228], [4.667, 9.713, 6.286], [4.48, 1.331, 11.621], [4.506, 7.4, 12.219], [8.172, 4.95, 11.395], [6.822, 4.869, 9.099], [0.854, 7.152, 8.858], [8.757, 3.428, 11.253], [7.365, 2.613, 7.532], [5.429, 4.849, 11.204], [4.688, 10.034, 7.875], [3.021, 9.554, 9.909], [0.502, 5.238, 12.555], [0.74, 8.321, 9.96], [5.745, 8.562, 15.287], [10.065, 7.369, 7.855], [2.804, 2.816, 5.254], [7.881, 3.848, 8.45], [4.66, 1.063, 10.037], [7.384, 1.0, 11.822], [1.689, 9.894, 7.265], [1.978, 3.761, 7.531], [10.118, 2.935, 11.931], [6.75, 7.006, 10.791], [3.549, 8.567, 5.985], [7.71, 10.076, 7.922], [3.141, 7.384, 13.074], [1.457, 5.872, 11.458], [2.926, 2.761, 8.4], [8.186, 3.61, 5.236], [1.425, 3.113, 6.146], [5.532, 9.139, 10.372], [9.284, 9.6, 13.558], [8.452, 0.263, 12.781], [5.845, 8.088, 11.58], [7.548, 2.591, 11.965], [5.821, 0.74, 12.335], [10.382, 9.104, 11.053], [9.304, 6.249, 5.492], [7.235, 2.443, 5.91], [7.643, 9.903, 6.311], [7.726, 0.898, 5.62], [8.799, 3.205, 9.626], [1.92, 7.346, 11.995], [0.268, 4.088, 5.575], [0.856, 7.983, 5.677], [8.297, 4.795, 22.712], [9.388, 8.272, 19.082], [1.753, 3.042, 22.336], [1.182, 2.823, 16.958], [8.294, 1.296, 22.707], [0.281, 10.044, 20.95], [9.668, 8.293, 21.237], [4.096, 1.373, 18.731], [6.282, 10.138, 17.408], [0.279, 3.045, 20.948], [8.016, 6.507, 18.648], [1.184, 10.087, 16.967], [1.591, 4.877, 18.556], [3.004, 10.05, 20.752], [4.092, 8.359, 19.067], [1.753, 10.043, 22.338], [1.754, 6.542, 22.332], [7.004, 6.543, 22.34], [6.338, 3.294, 16.827], [2.684, 3.013, 18.55], [4.419, 8.295, 21.234], [2.718, 9.969, 18.48], [3.048, 8.295, 22.704], [7.86, 10.121, 18.699], [5.466, 8.22, 17.317], [6.887, 8.234, 18.838], [7.0, 3.042, 22.336], [1.606, 1.23, 18.847], [5.4, 4.884, 17.444], [10.437, 4.628, 17.389], [0.604, 1.294, 22.764], [1.448, 2.861, 13.823], [3.048, 4.792, 22.702], [9.667, 1.293, 21.236], [10.466, 1.229, 17.567], [5.856, 8.297, 22.764], [5.529, 3.042, 20.946], [3.812, 9.628, 16.764], [9.463, 1.079, 19.208], [2.998, 8.84, 13.845], [5.539, 1.533, 17.215], [3.006, 6.545, 20.748], [0.151, 10.39, 14.18], [5.532, 6.545, 20.95], [4.415, 1.292, 21.236], [0.606, 4.796, 22.762], [9.51, 6.479, 17.14], [8.255, 10.044, 20.753], [7.002, 10.043, 22.336], [9.665, 4.794, 21.237], [8.298, 8.293, 22.71], [4.423, 10.063, 14.838], [0.606, 8.291, 22.763], [2.821, 6.542, 18.7], [10.376, 8.372, 17.286], [3.632, 3.463, 16.719], [9.21, 2.986, 17.397], [9.405, 4.879, 19.149], [6.857, 4.765, 18.91], [8.254, 6.543, 20.754], [0.282, 6.543, 20.942], [5.855, 4.793, 22.761], [7.013, 1.56, 18.711], [1.148, 5.088, 15.735], [4.418, 4.793, 21.232], [5.853, 1.293, 22.763], [3.0, 3.039, 20.749], [3.046, 1.295, 22.712], [4.112, 4.698, 19.076], [8.251, 3.047, 20.752], [1.566, 8.124, 18.479], [5.534, 10.044, 20.944], [2.556, 0.573, 14.82], [3.095, 0.579, 12.124], [1.581, 9.464, 15.08], [7.904, 3.189, 18.819], [8.447, 8.878, 14.714], [2.3, 10.253, 10.991], [1.663, 6.412, 15.094], [5.3, 1.192, 15.285], [9.194, 10.079, 17.155], [2.909, 6.295, 14.232], [1.546, 1.036, 13.267], [4.048, 6.553, 17.159], [2.16, 3.52, 15.447], [0.513, 3.758, 12.818], [2.843, 5.034, 11.551], [1.012, 7.778, 15.621], [6.987, 8.574, 14.299], [6.613, 6.472, 17.059]]}, "structure_after_r2SCAN": {"cell_angstrom": [10.5, 10.5, 28.0], "elements": "O O O Si O O Si Si O O O O O O Si O O Si Si O O O Si O O Si Si Si Si O O O Si Si O O O O O O O O O Si O Si O O O O O O Si Si Si O Si O Si O Si O O Si O Si Si O O O O O O O Hf O O O Hf O O O Hf O O O O Hf Hf Hf O Hf Hf Hf O Hf Hf O Hf O Hf Hf O O O Hf Hf O O O O O Hf O O O Hf O O O Hf Hf O Hf O Hf Hf O O O O O O O O O Hf O O O O O O O O O Ga Ga O Be Be O O O Ga O Ga Be O O Be O", "tags": "001010111011001110000110000011110101011110001100110011000111111100001100212122211211121222112121112111212212211112122212222121111112221122221212111111111111111111", "positions_angstrom": [[1.993, 1.491, 8.83], [4.124, 2.274, 7.433], [0.876, 10.389, 11.485], [9.264, 4.665, 5.909], [9.006, 9.26, 10.234], [5.684, 2.677, 5.402], [4.497, 10.01, 9.46], [4.011, 4.086, 11.046], [7.687, 0.783, 10.218], [8.797, 4.752, 7.464], [6.639, 8.65, 12.717], [0.923, 5.844, 9.828], [2.145, 7.383, 7.893], [10.11, 0.345, 8.586], [6.77, 5.402, 10.613], [9.91, 8.482, 12.451], [3.619, 3.568, 9.582], [0.971, 0.713, 7.823], [4.201, 2.12, 5.827], [4.209, 0.537, 5.465], [8.827, 8.846, 5.918], [4.243, 2.821, 12.029], [8.628, 10.423, 9.191], [0.707, 1.694, 6.54], [6.186, 9.282, 5.898], [2.077, 8.446, 6.661], [9.853, 7.606, 6.228], [4.667, 9.713, 6.286], [4.503, 1.314, 11.59], [4.49, 7.419, 12.097], [8.087, 4.91, 11.423], [6.779, 4.824, 9.091], [0.854, 7.152, 8.858], [8.669, 3.39, 11.258], [7.365, 2.613, 7.532], [5.363, 4.904, 11.201], [4.688, 10.034, 7.875], [3.053, 9.533, 9.908], [0.419, 5.184, 12.488], [0.767, 8.346, 9.932], [5.645, 8.531, 15.074], [10.065, 7.369, 7.855], [2.804, 2.816, 5.254], [7.881, 3.848, 8.45], [4.688, 1.063, 10.012], [7.363, 0.947, 11.813], [1.689, 9.894, 7.265], [1.978, 3.761, 7.531], [10.016, 2.859, 11.926], [6.749, 6.986, 10.676], [3.549, 8.567, 5.985], [7.71, 10.076, 7.922], [3.126, 7.33, 12.947], [1.404, 5.794, 11.406], [2.926, 2.761, 8.4], [8.186, 3.61, 5.236], [1.425, 3.113, 6.146], [5.584, 9.142, 10.287], [9.247, 9.516, 13.52], [8.414, 0.203, 12.782], [5.853, 8.066, 11.465], [7.461, 2.544, 11.967], [5.801, 0.648, 12.325], [10.398, 9.091, 11.031], [9.304, 6.249, 5.492], [7.235, 2.443, 5.91], [7.643, 9.903, 6.311], [7.726, 0.898, 5.62], [8.775, 3.206, 9.637], [1.9, 7.265, 11.889], [0.268, 4.088, 5.575], [0.856, 7.983, 5.677], [8.116, 4.69, 22.442], [9.216, 8.177, 18.795], [1.572, 2.937, 22.066], [1.036, 2.728, 16.697], [8.114, 1.191, 22.438], [0.101, 9.939, 20.681], [9.487, 8.188, 20.968], [3.931, 1.256, 18.533], [6.124, 10.046, 17.19], [0.099, 2.94, 20.679], [7.86, 6.418, 18.371], [1.042, 9.988, 16.761], [1.418, 4.758, 18.328], [2.824, 9.945, 20.483], [3.914, 8.258, 18.809], [1.573, 9.938, 22.069], [1.573, 6.437, 22.062], [6.824, 6.438, 22.07], [6.24, 3.187, 16.704], [2.512, 2.904, 18.322], [4.239, 8.19, 20.965], [2.566, 9.868, 18.22], [2.867, 8.19, 22.435], [7.718, 10.015, 18.44], [5.292, 8.131, 17.072], [6.713, 8.13, 18.584], [6.82, 2.938, 22.067], [1.439, 1.145, 18.598], [5.25, 4.789, 17.213], [10.288, 4.534, 17.12], [0.424, 1.189, 22.495], [1.42, 2.794, 13.639], [2.867, 4.688, 22.433], [9.487, 1.188, 20.967], [10.304, 1.136, 17.305], [5.676, 8.192, 22.495], [5.349, 2.937, 20.677], [3.676, 9.562, 16.499], [9.309, 0.967, 18.945], [2.912, 8.783, 13.69], [5.382, 1.428, 17.035], [2.825, 6.44, 20.479], [0.075, 10.33, 14.151], [5.351, 6.44, 20.68], [4.234, 1.188, 20.967], [0.426, 4.691, 22.492], [9.362, 6.375, 16.86], [8.075, 9.939, 20.484], [6.822, 9.938, 22.067], [9.485, 4.689, 20.968], [8.117, 8.188, 22.44], [4.386, 10.06, 14.513], [0.426, 8.186, 22.493], [2.633, 6.437, 18.433], [10.196, 8.271, 16.982], [3.531, 3.335, 16.519], [9.065, 2.89, 17.153], [9.242, 4.788, 18.874], [6.686, 4.706, 18.701], [8.073, 6.438, 20.484], [0.101, 6.438, 20.673], [5.675, 4.688, 22.492], [6.86, 1.446, 18.509], [1.107, 5.012, 15.54], [4.238, 4.688, 20.963], [5.673, 1.188, 22.493], [2.82, 2.934, 20.48], [2.866, 1.19, 22.443], [3.948, 4.602, 18.829], [8.071, 2.942, 20.483], [1.386, 7.999, 18.203], [5.353, 9.94, 20.674], [2.494, 0.528, 14.674], [3.155, 0.533, 12.112], [1.57, 9.39, 14.964], [7.708, 3.106, 18.522], [8.414, 8.718, 14.634], [2.353, 10.205, 11.004], [1.626, 6.334, 14.903], [5.22, 1.158, 15.097], [9.04, 10.001, 16.891], [2.922, 6.234, 14.096], [1.447, 0.961, 13.154], [3.883, 6.453, 16.917], [2.086, 3.425, 15.257], [0.455, 3.698, 12.728], [2.757, 4.91, 11.536], [0.946, 7.683, 15.402], [6.942, 8.484, 14.186], [6.454, 6.378, 16.796]]}, "run_times": ["melt and quench of 2 cells with the learned potential PET-MAD, 64 runs (162 atoms): 2,162 to 5,181 s each on 4 vCPUs (AMD EPYC, Intel Xeon).", "r²SCAN relaxation, 127 runs (162 atoms): 99 to 544 s each on 16 vCPUs (AMD EPYC, Intel Xeon).", "HSE06 single point, 4 runs (162 atoms): 390 to 727 s each on 16 vCPUs (AMD EPYC, Intel Xeon)."]}